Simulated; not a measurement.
{"formula": "Yb2LuBiO6", "space_group": "P2_1/c", "property": "orbital make-up of the electronic states", "method": {"name": "r²SCAN, with Löwdin's projections of the states", "program": "our DFT code", "known_error": "In our tests on 61 crystals, our DFT code and VASP agreed within 0.05 eV on a centre and 1 point on a share nine times in ten, but another choice of orbitals often changes a share by 10 to 60% of itself, and typically moves a centre by 0.1 eV, or by 0.3 for an early metal's d and 0.7 for a metal's p."}, "notes": ["Our DFT code projects the states on free atoms' orbitals, made orthogonal by Löwdin's method, and our own script averages over energy, so counts and shares are approximate.", "A shell's centre is the mean energy of the middle 80% of its filled states, over all its element's atoms, and its marks are the means around their 10% and 90% points. Its count includes its share of the bonds, so a formally empty shell has one too.", "What a shell has below the lowest energy that is counted, as in the 2s bands of N, O and F, is left out, so its count can be short.", "Energies are from the valence-band top, and states are counted down to −12 eV, or −17 for Bi 6s. A shell may have gaps between its marks, so its centre is a mean and needn't be a level. Weight in a distant band can pull a mark far out, and the centre too.", "The shares of the highest filled and the lowest empty state are means over any states that are degenerate with them. Those within 0.3 eV can differ, since a flatter band nearby can outweigh that state.", "The rest of the states lies in shells that aren't named, such as most elements' outer s, or in no orbital, as between the atoms. Most metals' empty p shells aren't projected on, so their neighbours' counts and shares take in part of that weight.", "The d shells of Yb and Lu are wide enough to take in part of the neighbours' states, so their weight in the filled states can be too high.", "r²SCAN puts Lu's filled 4f levels too high, so their centre is too shallow, and their share of the highest filled states can be too high.", "The remaining notes are on the crystal's structure and ground state.", "r²SCAN binds trivalent Yb too weakly, by about 0.6 eV for each Yb atom beyond its usual error, and divalent YbCl₂ by 0.4, in our tests against measurement. It also puts Yb's filled 4f levels too high, which narrows the gap of a compound of divalent Yb or closes it.", "Beside the open 4f shell of trivalent Ce, Eu or Yb, the gap in r²SCAN usually opens at the 4f levels, and was 4 to 8 times too narrow in our tests on five oxides.", "r²SCAN can choose the wrong magnetic order, or give one to a crystal that really has none."], "caution": "The crystal's structure or ground state is in some doubt; see the notes after the results.", "values": {"filled_shells": {"Yb 5d": {"electrons_per_atom": 1.1, "centre_eV": -3.53, "lower_mark_eV": -6.4, "upper_mark_eV": -1.8}, "Yb 4f": {"electrons_per_atom": 13.1, "centre_eV": -1.8, "lower_mark_eV": -2.9, "upper_mark_eV": -0.9}, "Lu 5d": {"electrons_per_atom": 1.2, "centre_eV": -3.39, "lower_mark_eV": -4.8, "upper_mark_eV": -1.7}, "Lu 4f": {"electrons_per_atom": 14.0, "centre_eV": -2.35, "lower_mark_eV": -2.9, "upper_mark_eV": -1.8}, "Bi 6s": {"electrons_per_atom": 1.7, "centre_eV": -8.09, "lower_mark_eV": -9.9, "upper_mark_eV": -0.3}, "Bi 6p": {"electrons_per_atom": 1.3, "centre_eV": -4.3, "lower_mark_eV": -5.0, "upper_mark_eV": -2.5}, "O 2p": {"electrons_per_atom": 4.9, "centre_eV": -2.82, "lower_mark_eV": -4.5, "upper_mark_eV": -1.2}}, "shares_within_0.3_eV_of_the_valence_band_top_percent": {"O 2p": 60, "Yb 4f": 16, "Bi 6s": 15, "Lu 4f": 3, "Yb 5d": 2, "Lu 5d": 1, "the rest": 3}, "shares_within_0.3_eV_of_the_conduction_band_bottom_percent": {"Yb 4f": 85, "O 2p": 12, "Bi 6s": 1, "Yb 5d": 1, "the rest": 1}, "shares_of_the_highest_filled_state_percent": {"O 2p": 57, "Yb 4f": 20, "Bi 6s": 15, "Lu 4f": 3, "Yb 5d": 1, "the rest": 3}, "shares_of_the_lowest_empty_state_percent": {"Yb 4f": 95, "O 2p": 3, "Yb 5d": 1, "Bi 6p": 1}}, "structure": {"cell": {"a": 5.681, "b": 5.967, "c": 10.039, "beta": 123.68}, "sites": [["Yb", "4e", 0.2832, 0.0464, 0.7793], ["Lu", "2a", 0, 0, 0], ["Bi", "2d", 0.5, 0, 0.5], ["O", "4e", 0.0839, 0.1065, 0.2357], ["O", "4e", 0.296, 0.703, 0.1145], ["O", "4e", 0.3718, 0.1576, 0.0369]], "relaxed_in": "r²SCAN", "starting_structure": "a guess, made by putting other elements into another crystal's structure, and relaxing or resizing it with learned potentials"}, "ground_state": {"method": "r²SCAN", "program": "our DFT code", "energy_above_hull_meV_per_atom": 155, "magnetic_order": "antiferromagnetic", "kind_of_order_is_decided_in_this_method": false}, "notes_on_the_results": {"notes": ["These states are calculated without spin–orbit coupling, which would split Bi 6p, Lu 4f and Yb 4f.", "The remaining notes are on the crystal's structure and ground state.", "The magnetic order is undecided, since the lowest states are too close to rank with confidence."]}, "run_times": {"this_property": ["Our DFT code, r²SCAN single point with density of states (20 atoms, 100 k-points, 700-point k-mesh for the density of states, spin-polarised): 11 min on 16 vCPUs (Intel Xeon)."]}}